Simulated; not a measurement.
{"formula": "LiEuYS3", "space_group": "C2/m", "property": "relaxed structure and formation energy", "method": {"name": "r²SCAN", "program": "dft", "known_error": "On compounds other than oxides and halides in our tests, it missed measured formation enthalpies by 0.06 eV per atom and volumes by 1.6% on average. Its competing phases and elements may have used any of our builds. Put on one zero, their energies agreed within 0.13 meV per atom in nine of ten, but about one magnetic run in fifty ended in another state."}, "notes": ["A learned potential took the relaxation's first steps, and DFT finished it. No distortion of lower symmetry was looked for, except any that an order of spins or orbitals brings, so the crystal may be unstable against one.", "The hull is built from a list of measured and predicted phases of these elements, in the same method. Most of those were relaxed by a learned potential and then loosely by DFT, which in a few left the potential's cell as it was.", "In our tests the cohesive energies of 22 transition metals missed by 0.4 eV per atom on average, and a compound carries its elements' errors in proportion.", "A label such as S1 counts that element's sites, in the structure's order.", "Our list of phases has no other structure of this formula, so none was compared.", "r²SCAN can make the volume of a compound of divalent Eu 5% too small.", "r²SCAN can choose the wrong magnetic order in a metal."], "caution": "Some of these results are doubtful; see the notes after them.", "values": {"formation_energy_eV_per_atom": -2.23, "energy_above_hull_meV_per_atom": 4, "cohesive_energy_eV_per_atom": 5.02, "band_gap_eV": 0.0, "states_at_fermi_level_per_eV_per_atom": 0.25, "unenhanced_sommerfeld_coefficient_mJ_per_K2_per_mol_of_atoms": 0.59, "density_g_per_cm3": 4.36, "volume_Å3_per_atom": 21.85, "magnetic_order": "antiferromagnetic", "kind_of_order_is_decided_in_this_method": false, "net_moment_μB_per_formula_unit": 0.0, "dimensions_of_bonding": 3, "is_polar": false, "nearest_neighbours_Å": {"Li–S": 2.47, "Y–S": 2.71, "Eu–S": 2.94}, "neighbours": {"Li": "5 S at 2.47 to 2.88 Å [distorted LiS₅ trigonal bipyramid]", "Eu": "7 S at 2.94 to 3.11 Å", "Y": "6 S (3 at 2.71, 1 at 2.74 and 2 at 2.75 Å) [YS₆ octahedron, angles 86 to 94°]", "S1": "2 Li at 2.47 Å (180° apart) and 4 Eu at 2.94 Å", "S2": "4 Li at 2.55 Å and 2 Y at 2.71 Å", "S3": "1 Li at 2.73 Å, 3 Y (1 at 2.74 and 2 at 2.75 Å) and 2 Eu at 3.02 Å", "S4": "2 Y at 2.71 Å, 1 Li at 2.88 Å and 3 Eu (2 at 3.00 and 1 at 3.11 Å)"}, "shortest_distances_of_other_pairs_Å": {"Li–Li": 3.26, "Li–Y": 3.7, "Li–Eu": 3.83, "Eu–Eu": 3.92, "Y–Y": 3.92}, "lowest_mixture_of_other_formulas": [{"formula": "LiYS2", "space_group": "R-3m", "share_of_atoms": 0.667, "formation_energy_eV_per_atom": -2.123, "structure_is_from": "the Materials Project"}, {"formula": "EuS", "space_group": "Fm-3m", "share_of_atoms": 0.333, "formation_energy_eV_per_atom": -2.456, "structure_is_from": "the Materials Project"}], "energy_above_that_mixture_meV_per_atom": 4}, "structure": {"cell": {"a": 16.846, "b": 3.919, "c": 8.195, "beta": 104.25}, "sites": [["Li", "4i", 0.0001, 0, 0.6987], ["Eu", "4i", 0.3658, 0, 0.934], ["Y", "4i", 0.3338, 0, 0.4095], ["S", "2a", 0, 0, 0], ["S", "2d", 0, 0.5, 0.5], ["S", "4i", 0.1667, 0, 0.3547], ["S", "4i", 0.1756, 0, 0.8225]], "relaxed_in": "r²SCAN", "before_relaxation": {"source": "a calculated one from the Open Quantum Materials Database", "space_group": "C2/m", "cell": {"a": 16.816, "b": 3.909, "c": 8.183, "beta": 104.46}, "sites": [["Li", "4i", 0.003, 0, 0.7015], ["Eu", "4i", 0.3676, 0, 0.9356], ["Y", "4i", 0.3339, 0, 0.4099], ["S", "2a", 0, 0, 0], ["S", "2d", 0, 0.5, 0.5], ["S", "4i", 0.1661, 0, 0.3529], ["S", "4i", 0.1758, 0, 0.8224]]}}, "notes_on_the_results": {"notes": ["The states at the Fermi level are averaged over about 0.1 eV. Its bands overlap so little that this average may be what gives it most of them, so they and the Sommerfeld coefficient are only rough.", "Through its 5 S, Li shares edges with 1 Li, 4 Eu and 4 Y, and corners with 5 Li (Li–S–Li 101 to 180°), 1 Eu and 1 Y. Through its 7 S, Eu shares faces with 2 Eu, edges with 4 Li, 3 Eu and 4 Y, and corners with 1 Li, 2 Eu and 4 Y. Through its 6 S, Y shares edges with 4 Li, 4 Eu and 4 Y, and corners with 1 Li, 4 Eu and 1 Y (Y–S–Y 180°).", "The formation energy is relative to bcc Li, distorted bcc Eu (antiferromagnetic in r²SCAN), hcp Y (ferromagnetic in r²SCAN, unlike the real metal; the moments lower that metal by about 40 meV per Y atom) and orthorhombic S₈.", "The magnetic order is undecided, since the lowest states are too close to rank with confidence.", "It has no gap, as the valence and conduction bands overlap, by at least 0.03 eV. r²SCAN puts europium's filled 4f states too high, which often closes a gap. In that functional the crystal's electrons nearly fill whole bands, so the real one may well be a semiconductor."]}, "run_times": {"relaxation_and_ground_state": ["The learned potential PET-OMat, first guess at the structure, which DFT may not use (12 atoms): 8 s on 4 vCPUs (AMD EPYC).", "r²SCAN single point (12 atoms, 36 k-points, spin-polarised): 21 s on 4 vCPUs (Intel Xeon).", "r²SCAN single point, 14 runs (spin-polarised): from 12 s (12 atoms, 160 k-points, light settings) to 63 s (12 atoms, 432 k-points) on 16 vCPUs (Intel Xeon), summing to 7.6 min.", "r²SCAN relaxation (12 atoms, 160 k-points, spin-polarised, 6 steps): 35 s on 16 vCPUs (Intel Xeon).", "r²SCAN single point with band energies, 3 runs (24 atoms, 216 k-points, spin-polarised): from 68 s (bands at 11 k-points) to 95 s (bands at 23 k-points) on 16 vCPUs (Intel Xeon), summing to 4.3 min.", "Together these used 3.4 vCPU-hours."]}}